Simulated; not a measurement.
{"formula": "HgCr2S4", "space_group": "Fd-3m", "property": "the optical frequencies, with the atoms that move in each", "method": {"name": "lattice dynamics at Γ, starting from the crystal as relaxed in HSE06", "program": "our DFT code", "run_in": "HSE06", "as_run": ["Our DFT code calculated the vibrations at Γ by perturbation theory in HSE06, for the relaxed crystal, in its magnetic order. The force constants come from a coarser k-mesh than usual, on which soft polar vibrations come out too soft."], "in_general": "The harmonic frequencies at the zone centre of the primitive cell are calculated in the ground state's own method and magnetic order, for a metal or an insulator. They leave out the longitudinal shift, anharmonicity and the rest of the zone, so they can't show that a crystal is stable. Against 15 or more crystals' measurements, r²SCAN's and HSE06's highest frequency was typically 2 or 3% off, more if soft. Our DFT code gives the force constants, or VASP the forces on displaced atoms, from which our own scripts take them. The scripts impose the crystal's symmetry and the acoustic sum rule, and find the modes."}, "notes": ["Our DFT code calculated the vibrations at Γ by perturbation theory in HSE06, for the relaxed crystal, in its magnetic order. The force constants come from a coarser k-mesh than usual, on which soft polar vibrations come out too soft."], "values": {"lowest_optical_vibration_at_Γ_in_cm⁻¹": 67, "highest_vibration_at_Γ_without_the_longitudinal_shift_in_cm⁻¹": 386}, "structure": {"origin_choice": 2, "cell": {"a": 10.292}, "sites": [["Hg", "8a", 0.125, 0.125, 0.125], ["Cr", "16d", 0.5, 0.5, 0.5], ["S", "32e", 0.2659, 0.2659, 0.2659]], "relaxed_in": "HSE06", "starting_structure": "a calculated one from the Materials Project"}, "notes_on_the_results": {"notes": ["Optical vibrations at Γ in cm⁻¹, each with the element that has the largest share of its kinetic energy: 67 (×3, 97% Hg), 76 (×3, 47% Hg), 134 (×3, 54% Cr), 210 (×2, 75% Cr), 237 (×3, 59% Cr), 241 (×3, 100% S), 260 (×2, 100% S), 272 (×3, 99% S), 298 (×2, 75% S), 307 (×3, 54% S), 308 (84% Cr), 328 (×3, 51% Cr), 334 (×3, 98% S), 368 (×3, 60% S), 380 (84% S), 386 (100% S). In a polar crystal these are the transverse frequencies.", "Each element's frequency in cm⁻¹, if one of its atoms moved in every primitive cell, all in step, with the other atoms held, as a root mean square over sites and directions: Hg 82, Cr 259 and S 284. The root mean square of all the frequencies at Γ, with the three acoustic ones as zero, is 257 cm⁻¹."]}, "run_times": {"this_calculation": ["Our DFT code, HSE06 DFPT Γ-point phonons with their ground state (14 atoms, 16 k-points, spin-polarised): 7.3 min on 32 vCPUs (AMD EPYC)."]}}